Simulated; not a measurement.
{"formula": "Mn5Al8", "space_group": "R3m", "property": "Bader charges", "method": {"name": "r²SCAN, with Bader's analysis of the density", "program": "our DFT code", "known_error": "In our tests on over 100 crystals, our DFT code's and VASP's mean charges of an element differed by 0.01 e in the median, and by about 0.3 e at most, in perchlorates, where our DFT code's match a calculation with all the electrons."}, "notes": ["Sites are numbered by element in the order of the structure's list, and are given only where an element's atoms differ by 0.05 e or more.", "A range is over the atoms of one site, which the magnetic order or its distortion makes unlike.", "A Bader charge is not an oxidation state: in a salt it's usually smaller, and in an alloy it also counts how the atoms share the space.", "Our own script averages the atoms' charges, and gives any maximum of the density on a bond between two like atoms of a non-metal or metalloid to those atoms.", "Electrons between the atoms, as in an electride, count as an atom's unless the density has a maximum there.", "The remaining notes are on the crystal's structure and ground state.", "A real form can lie above another if it is made at high pressure or temperature. DFT can also misrank two forms, as r²SCAN puts rutile above anatase, and hcp Co above bcc.", "r²SCAN can give a metal moments that are too large, or that the real one lacks, and can choose the wrong order.", "r²SCAN's large moments on Mn made several metals' volumes over 5% too large in our tests."], "caution": "The crystal's structure or ground state is in some doubt; see the notes after the results.", "values": {"mean_charges_e": {"Mn": -0.6, "Al": 0.38}, "charges_of_unlike_sites_e": {"Mn1": -0.31, "Mn2": {"from": -0.55, "to": -0.37}, "Mn3": {"from": -1.0, "to": -0.76}, "Mn4": {"from": -0.64, "to": -0.51}, "Al1": 0.01, "Al2": 0.27, "Al3": {"from": 0.36, "to": 0.51}, "Al4": {"from": 0.23, "to": 0.52}, "Al5": {"from": 0.44, "to": 0.51}}, "mean_basin_volumes_Å3": {"Mn": 16.0, "Al": 13.5}}, "structure": {"cell": {"a": 12.851, "c": 7.891}, "sites": [["Mn", "3a", 0, 0, 0], ["Mn", "9b", 0.0784, 0.9216, 0.77], ["Mn", "9b", 0.1162, 0.8838, 0.1019], ["Mn", "9b", 0.2153, 0.7847, 0.6256], ["Al", "3a", 0, 0, 0.536], ["Al", "9b", 0.1175, 0.8825, 0.4488], ["Al", "9b", 0.2152, 0.7848, 0.2704], ["Al", "9b", 0.2613, 0.7387, 0.9252], ["Al", "18c", 0.0009, 0.3766, 0.5301]], "relaxed_in": "r²SCAN", "starting_structure": "a calculated one from the Materials Project"}, "ground_state": {"method": "r²SCAN", "program": "our DFT code", "energy_above_hull_meV_per_atom": 107, "magnetic_order": "ferrimagnetic"}, "notes_on_the_results": {"notes": ["The remaining notes are on the crystal's structure and ground state.", "Another structure of this formula, one built by analogy with a form of Fe₅Al₈, in space group I-43m, lies 95 meV per atom below the crystal.", "A non-collinear magnetic order, of which none was calculated, is likely to be lower.", "In its magnetic order, a distortion strains the crystal by up to 0.8% and shifts atoms by up to 0.05 Å, which is averaged out in the structure that is given."]}, "run_times": {"this_property": ["Our DFT code, r²SCAN single point with Bader charges (26 atoms, 256 k-points, spin-polarised): 3.0 min on 16 vCPUs (AMD EPYC)."]}}